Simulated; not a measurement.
{"formula": "Sr2Ni4ZnGe3", "space_group": "P-4m2", "property": "orbital make-up of the electronic states", "method": {"name": "r²SCAN, with Löwdin's projections of the states", "program": "our DFT code", "known_error": "In our tests on 61 crystals, our DFT code and VASP agreed within 0.05 eV on a centre and 1 point on a share nine times in ten, but another choice of orbitals often changes a share by 10 to 60% of itself, and typically moves a centre by 0.1 eV, or by 0.3 for an early metal's d and 0.7 for a metal's p."}, "notes": ["Our DFT code projects the states on free atoms' orbitals, made orthogonal by Löwdin's method, and our own script averages over energy, so counts and shares are approximate.", "A shell's centre is the mean energy of the middle 80% of its filled states, over all its element's atoms, and its marks are the means around their 10% and 90% points. Its count includes its share of the bonds, so a formally empty shell has one too.", "In our tests against measurement (in arXiv:1505.05245 and arXiv:2007.11150), r²SCAN put the d states of Zn and Cd 1.6 to 3.2 eV too high.", "Energies are from the Fermi level, and states are counted down to −12 eV, or −17 for Zn 3d, Ge 4s and Ge 4p. A shell may have gaps between its marks, so its centre is a mean and needn't be a level. Weight in a distant band can pull a mark far out, and the centre too.", "Densities of states are of both spins, and are converged to about 5%, except beside narrow peaks and in dips. Those at the Fermi level are averaged over about 0.1 eV, so beside a steep edge they take in its tail.", "The rest of the states lies in shells that aren't named, such as most elements' outer s, or in no orbital, as between the atoms. Most metals' empty p shells aren't projected on, so their neighbours' counts and shares take in part of that weight.", "The empty d shell of Sr is projected on for the shares, and not for the counts.", "The d shell of Sr is wide enough to take in part of the neighbours' states, so its weight at the Fermi level can be too high."], "structure": {"cell": {"a": 4.219, "c": 9.672}, "sites": [["Sr", "2g", 0, 0.5, 0.2484], ["Ni", "1a", 0, 0, 0], ["Ni", "1b", 0.5, 0.5, 0], ["Ni", "2g", 0, 0.5, 0.6258], ["Zn", "1c", 0.5, 0.5, 0.5], ["Ge", "1d", 0, 0, 0.5], ["Ge", "2g", 0, 0.5, 0.8808]], "relaxed_in": "r²SCAN", "starting_structure": "a calculated one from the Alexandria database"}, "values": {"filled_shells": {"Ni 3d": {"electrons_per_atom": 9.0, "centre_eV": -1.82, "lower_mark_eV": -3.1, "upper_mark_eV": -0.9}, "Zn 3d": {"electrons_per_atom": 10.0, "centre_eV": -7.4, "lower_mark_eV": -7.5, "upper_mark_eV": -7.2}, "Ge 4s": {"electrons_per_atom": 1.6, "centre_eV": -8.85, "lower_mark_eV": -9.9, "upper_mark_eV": -4.6}, "Ge 4p": {"electrons_per_atom": 3.4, "centre_eV": -2.99, "lower_mark_eV": -5.0, "upper_mark_eV": -0.6}}, "states_at_the_fermi_level_per_eV_per_atom": 0.65, "mean_states_per_eV_per_atom_in_ranges_from_the_fermi_level": {"−1.5 to 0 eV": 0.98, "−0.3 to 0 eV": 0.66, "0 to 0.3 eV": 0.57, "0 to 1.5 eV": 0.44}, "shares_at_the_fermi_level_percent": {"Ni 3d": 44, "Ge 4p": 29, "Sr 4d": 15, "Ge 4s": 2, "the rest": 10}, "states_at_the_fermi_level_per_eV_per_atom_of_its_element": {"Sr 4d": 0.48, "Ni 3d": 0.72, "Zn 3d": 0.013, "Ge 4s": 0.041, "Ge 4p": 0.64}}, "ground_state": {"method": "r²SCAN", "program": "our DFT code", "energy_above_hull_meV_per_atom": 52, "magnetic_order": "none"}, "notes_on_the_results": {"notes": ["Within 1.5 eV of the Fermi level the density of states, per eV and atom and averaged over about 0.1 eV, is highest (3.97) at the lower end of that range. Within 1.5 eV of the Fermi level it is lowest (0.34) at +1.40 eV."]}, "run_times": {"this_property": ["Our DFT code, r²SCAN single point with density of states, 2 runs (10 atoms, 324 k-points, 1,792-point k-mesh for the density of states): 32 to 41 s each on 16 vCPUs (AMD EPYC).", "Of these, the runs added for the analysis of the shells (methods run: r²SCAN) used 11 vCPU-minutes.", "Of these, the runs added for the analysis of the Fermi level (methods run: r²SCAN) used 8.5 vCPU-minutes.", "A calculation may also rest on runs that weren't added for it."]}}